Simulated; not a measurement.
{"formula": "Cu3CoO6", "space_group": "Cmmm", "property": "plasma frequency and Fermi velocity", "method": {"name": "r²SCAN+U (U = 2.3 eV on Co)", "program": "The DFT code and BoltzTraP2 26.3.1", "known_error": "In our tests on 28 metals, its plasma frequencies missed the measured ones by 13% in the median and were mostly too high, most of all in the magnets Fe and FeSn, at 1.7 and 2.6 times the measured."}, "notes": ["BoltzTraP2 interpolated the bands from 336 irreducible k-points. The sums over the Fermi surface are at 300 K, without spin–orbit coupling. The plasma frequency is Drude's, unscreened. All electrons are taken to have one mean free path λ, which isn't calculated. Correlations that make electrons heavier are left out.", "These figures depend on the U, and this method can leave a real Mott insulator metallic.", "These are the figures of the magnetic order that is given, and can change much with that order.", "The remaining notes are on the crystal's structure and ground state.", "r²SCAN+U can choose the wrong magnetic order, or give one to a crystal that really has none."], "caution": "The crystal's structure or ground state is in some doubt; see the notes after the results.", "structure": {"cell": {"a": 6.942, "b": 9.499, "c": 2.959}, "sites": [["Cu", "2a", 0, 0, 0], ["Cu", "4f", 0.25, 0.25, 0.5], ["Co", "2b", 0.5, 0, 0], ["O", "4j", 0, 0.365, 0.5], ["O", "8p", 0.1909, 0.1279, 0]], "relaxed_in": "r²SCAN+U (U = 2.3 eV on Co)", "starting_structure": "a calculated one from the Alexandria database"}, "values": {"plasma_frequency_eV": 2.16, "rms_fermi_velocity_1e5_m_per_s": 2.83, "resistivity_times_mean_free_path_1e-16_ohm_m2": 31.2, "lowest_plasma_frequency_eV": 1.55, "highest_plasma_frequency_eV": 2.91, "resistivity_times_mean_free_path_along_best_axis_1e-16_ohm_m2": 18.7, "resistivity_times_mean_free_path_along_worst_axis_1e-16_ohm_m2": 53.1, "spin_polarisation_of_current_percent": 9}, "ground_state": {"method": "r²SCAN+U", "program": "dft", "energy_above_hull_meV_per_atom": 87, "magnetic_order": "ferrimagnetic"}, "notes_on_the_results": {"notes": ["The plasma frequency is 2.91 eV along c, 1.77 along a and 1.55 along b, with a root mean square of 2.16.", "The resistivity times λ is 18.7 × 10⁻¹⁶ Ω m² along c, 41.6 along a and 53.1 along b, with a harmonic mean of 31.2.", "The mean plasma frequency is 1.59 eV for the majority spin and 1.46 eV for the minority spin, which add in squares. In these sums the two spins have 0.13 and 0.08 states per eV and atom, with root-mean-square velocities of 2.66 and 3.08 × 10⁵ m/s. With one relaxation time, the current's spin polarisation is 9%, in favour of the majority spin.", "The remaining notes are on the crystal's structure and ground state.", "One compound that might be among its lowest competing phases, Cu₅Co₁₉O₃₂ (structure by analogy, space group R3m, with 56 atoms in its primitive cell), went uncalculated, so the energy above the hull may be too low.", "The crystal comes out as a metal with its U, which suits insulators: a U favours moments, and an order of charges or orbitals that would open a gap can be missed."]}, "run_times": {"this_property": ["r²SCAN+U single point with band energies, 3 runs (10 atoms, 882 k-points, spin-polarised): from 21 s (bands at 336 k-points) to 33 s (bands at 320 k-points) on 16 vCPUs (Intel Xeon), summing to 76 s.", "BoltzTraP2, band interpolation and Boltzmann transport, 2 runs (10 atoms, 7 bands): 4 s (139 irreducible k-points) and 4 s (336 irreducible k-points) on 4 vCPUs.", "Together these used 21 vCPU-minutes."]}}